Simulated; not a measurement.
{"formula": "CaAu2O4", "space_group": "I4_1/a", "property": "elastic stiffness", "method": {"name": "r²SCAN, from the stresses under strains of about 1% with the atoms relaxed, at 0 K", "program": "dft", "known_error": "In our tests of r²SCAN on semiconductors and insulators without moments, the bulk modulus was typically 6% from the measured one (167 crystals), and the shear modulus 4%, mostly too high (57)."}, "notes": ["The constants are the independent ones, in Voigt's notation, with x along a and y in the plane of a and b.", "The first three moduli are a polycrystal's, as Hill's means of Reuss's and Voigt's bounds, and they give the sound speeds and the Debye temperature. The hydrostatic bulk modulus is a single crystal's, in the limit of zero pressure. The minimum conductivity is Cahill's estimate of what vibrations alone would carry in the same solid fully disordered, at high temperature, and isn't the crystal's.", "An elastically stable crystal can still have unstable vibrations.", "The values leave out spin–orbit coupling.", "The remaining notes are on the crystal's structure and ground state.", "The measured crystal that matches it was made under high pressure, and may be only metastable at normal pressure.", "In our tests on compounds of Rh, Ir, Pd, Pt or Au with oxygen or a halogen, the gap in r²SCAN was typically 30 to 50% narrower than HSE06's, which may itself be too wide.", "With spin–orbit coupling a gap in r²SCAN is usually too narrow, so it needn't be nearer the real one than the gap without."], "structure": {"origin_choice": 2, "cell": {"a": 6.012, "c": 10.069}, "sites": [["Ca", "4a", 0, 0.25, 0.125], ["Au", "8d", 0, 0, 0.5], ["O", "16f", 0.1564, 0.0445, 0.3256]], "relaxed_in": "r²SCAN", "starting_structure": "a measured one from the Crystallography Open Database"}, "values": {"bulk_modulus_GPa": 114, "shear_modulus_GPa": 53.2, "young_modulus_GPa": 138, "poisson_ratio": 0.3, "elastically_stable": true, "elastic_constants_GPa": {"C11": 172, "C12": 72.5, "C13": 76.8, "C33": 246, "C44": 55.2, "C66": 47.1, "C16": 18.2}, "density_g_per_cm3": 9.09, "hydrostatic_bulk_modulus_GPa": 113, "bulk_modulus_bounds_GPa": [113, 116], "shear_modulus_bounds_GPa": [50.6, 55.8], "universal_anisotropy_index": 0.54, "bulk_over_shear_modulus": 2.15, "young_moduli_along_x_y_z_GPa": [119, 119, 198], "linear_compressibilities_along_x_y_z_per_TPa": [3.5, 3.5, 1.88], "longitudinal_sound_speed_km_per_s": 4.51, "transverse_sound_speed_km_per_s": 2.42, "mean_sound_speed_km_per_s": 2.7, "debye_temperature_K": 342, "minimum_lattice_thermal_conductivity_W_per_m_K": 0.94}, "ground_state": {"method": "r²SCAN", "program": "dft", "energy_above_hull_meV_per_atom": 0, "magnetic_order": "none"}, "run_times": {"this_property": ["r²SCAN relaxation in a fixed cell for the elastic constants, 5 runs (14 atoms, 5×5×5 k-mesh): from 3 s (1 step) to 36 s (5 steps) on 16 vCPUs, summing to 1.9 min."]}}